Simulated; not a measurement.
{"formula": "TaWSeS3", "space_group": "Pm", "property": "one free layer's structure and bands, and the energy to peel it off the crystal", "method": {"name": "r²SCAN+rVV10", "program": "dft", "known_error": "In our tests its exfoliation energies lay within the wide scatter of measurements for three crystals and 35% under the one measurement for a fourth, and of gapless layers only graphene has been compared, whose work function it put 0.3 eV too low."}, "notes": ["The layer is polar, so its work functions are for its lower face and then its upper one, by the heights in its structure.", "The layer's values leave out spin–orbit coupling.", "The shortest contact between the crystal's layers is Se–S.", "The layer was relaxed with about 14 Å of vacuum between its images, keeping its symmetry, and wasn't tested for distortions or unstable vibrations. Its cell is converged to about 0.3% by its stress, with any steps made between relaxations in fixed cells.", "The space group and the ground state are the bulk crystal's, as are the sizes of the errors in the later notes, though their warnings about the method hold for the layer too."], "caution": "Some of these results are doubtful; see the notes after them.", "values": {"exfoliation_energy_meV_per_Å2": 23.9, "exfoliation_energy_meV_per_atom": 75, "exfoliation_energy_from_a_better_stacking_meV_per_Å2": 24.3, "layer_band_gap_eV": 0.0, "layer_states_at_fermi_level_per_eV_per_atom": 0.35, "layer_work_function_eV": [5.69, 5.96], "layer_step_in_vacuum_level_eV": 0.27, "layer_magnetic_order": "none", "layer_thickness_between_outermost_nuclei_Å": 3.25, "layer_strain_when_freed_percent": 0.0, "layer_spacing_in_the_crystal_Å": 6.21, "shortest_contact_between_layers_Å": 3.54}, "structure": {"free_layer": {"layer_group_in_its_standard_setting": "pm11", "cell": {"a": 3.287, "b": 5.702, "gamma": 90.0}, "columns": ["element", "x", "y", "height_Å"], "atoms": [["Ta", 0.0, 0.0803, 0.07], ["W", 0.5, 0.5963, 0.054], ["Se", 0.0, 0.4261, -1.627], ["S", 0.5, 0.9201, -1.487], ["S", 0.0, 0.4266, 1.546], ["S", 0.5, 0.9187, 1.627]], "relaxed_in": "r²SCAN+rVV10"}, "bulk_crystal": {"cell": {"a": 5.702, "b": 3.287, "c": 6.499, "beta": 107.03}, "sites": [["Ta", "1a", 0, 0, 0], ["W", "1b", 0.4841, 0.5, 0.001], ["Se", "1a", 0.7445, 0, 0.2709], ["S", "1a", 0.5744, 0, 0.761], ["S", "1b", 0.0773, 0.5, 0.7488], ["S", "1b", 0.2444, 0.5, 0.2508]], "relaxed_in": "r²SCAN+rVV10", "starting_structure": "a calculated one, made by putting other elements into a structure from the Materials Project or the Crystallography Open Database and relaxing it with the learned potential PET-OMat"}}, "ground_state": {"method": "r²SCAN+rVV10", "program": "dft", "energy_above_hull_meV_per_atom": 13, "magnetic_order": "none"}, "notes_on_the_results": {"notes": ["By an estimate from runs of rigid layers, the crystal would gain 0.3 meV/Å² by sliding its layers to another stacking."]}, "run_times": {"this_property": ["r²SCAN+rVV10 single point, 9 runs (6 atoms): from 18 s (170 k-points, spin-polarised, cell with vacuum) to 40 s (1,870 k-points) on 16 vCPUs (AMD EPYC), summing to 4.1 min.", "r²SCAN+rVV10 single point, 2 runs (6 atoms, 170 k-points, cell with vacuum): 19 to 50 s each on 4 vCPUs (AMD EPYC).", "r²SCAN+rVV10 relaxation in a fixed cell, 3 runs (6 atoms, 170 k-points, cell with vacuum, 6 steps): 19 s each on 16 vCPUs (AMD EPYC), summing to 57 s.", "r²SCAN+rVV10 single point with band energies (6 atoms, 170 k-points, bands at 200 k-points, cell with vacuum): 16 s on 16 vCPUs (AMD EPYC).", "Together these used 89 vCPU-minutes."]}}